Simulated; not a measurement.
{"material": "amorphous Hf₀.₆Si₀.₄O₁.₄₅N₀.₃₆ on GaN", "family": "amorphous insulators on GaN and silicon carbide", "design": {"channel": "GaN", "host": "Hf", "guest": "Si", "share": 0.4, "nitrogen": 0.2}, "what": "one cell of amorphous Hf₀.₆Si₀.₄O₁.₄₅N₀.₃₆", "formula": "Hf23N14O55Si15", "method": "Quenched from the melt with the learned potential PET-MAD, which also gave the vibrations, and relaxed with its cell in r²SCAN (our DFT code). The gap with vibrations is from one snapshot, so its difference from the gap at rest is noisy. A gap is at Γ. It passes over one filled level for every 20 anions, and up to as many empty ones that are spread over fewer than ten atoms. The optical permittivity is from r²SCAN in VASP.", "check_against_measurements": {"summary": "Barriers for holes were compared with 18 photoemission values from three groups, mostly of simple oxides on GaN. A change of insulator within one group's values was 0.63 eV off, against 1.03 eV for predicting no change, but among the metal oxides alone it was hardly better than predicting no change. Barriers for electrons failed the same check (1.6 eV off, no better than no change), and oxynitrides, the interface's own dipole and the other properties are unchecked.", "properties": {"barrier for holes": {"bar": "missed, with an error in a change of 0.63 eV, where 0.5 was allowed and predicting no change gives 1.03", "least_change_taken_as_resolved": "0.65 eV"}}, "failed": {"barrier for electrons": "an error in a change of 1.63 eV, against a bar of 0.50 and 1.60 for predicting no change"}}, "known_limit": "Against 12 measured cases on GaN and SiC, ten of this method's conduction edges were within about 0.8 eV, as often high as low. MgO's was about 3 eV too low, and that of an oxide of Al and Ti 1.5 eV too high. So a change in the barrier for electrons between insulators was no better than predicting none.", "caveats": ["By our own rule, a cell is partly crystallised if its cations' strongest Bragg peak is over half a perfect crystal's. Glassy ones have 0.15 to 0.4 of it, and some lie between.", "The hybrid's gaps of these glasses can miss those of real films by about 2 eV either way. Silica's is 9.9 eV against a measured 8.9 (Afanas'ev and Stesmans, 2000), and MgO's barriers on GaN are 2.3 eV for holes and 0.1 for electrons, against a measured 1.2 and 2.8 (Supardan and colleagues, 2019)."], "quench_ps": 13.8, "partly_crystallised": false, "density_g_cm3": 6.536, "optical_permittivity_zz": 3.745, "gap_ev": {"r2scan": 4.018, "hse06": 4.94, "dielectric_dependent_pbe0": 5.846, "dielectric_dependent_pbe0_with_vibrations": 5.91}, "cations": {"Hf": {"anions_around": 5.87, "median_bond_angstrom": 2.103}, "Si": {"anions_around": 4.0, "median_bond_angstrom": 1.661}}, "largest_force_left_ev_angstrom": 0.038, "structure_from_learned_potential": {"lattice_angstrom": [[11.255, 0.0, 0.0], [0.0, 11.255, 0.0], [0.0, 0.0, 11.255]], "sites_fractional": [["Hf", 0.3069, 0.7527, 0.9114], ["O", 0.1553, 0.68, 0.4545], ["O", 0.6302, 0.7207, 0.7195], ["Hf", 0.8631, 0.1564, 0.4758], ["O", 0.3769, 0.5659, 0.3668], ["O", 0.1574, 0.1092, 0.9841], ["O", 0.8657, 0.1701, 0.303], ["Si", 0.8877, 0.3334, 0.7078], ["O", 0.9664, 0.6298, 0.7441], ["O", 0.2588, 0.3792, 0.2494], ["O", 0.6854, 0.0952, 0.7108], ["O", 0.3334, 0.8807, 0.4968], ["O", 0.4151, 0.8113, 0.2383], ["N", 0.8039, 0.8326, 0.8225], ["Si", 0.4367, 0.831, 0.0989], ["Hf", 0.4125, 0.4071, 0.4583], ["Si", 0.6671, 0.9222, 0.2071], ["O", 0.5164, 0.365, 0.3134], ["Hf", 0.2613, 0.7601, 0.5905], ["Hf", 0.5941, 0.4351, 0.1576], ["O", 0.0379, 0.4533, 0.2624], ["Hf", 0.5051, 0.18, 0.2849], ["Hf", 0.2255, 0.0364, 0.1204], ["Si", 0.6742, 0.8566, 0.7373], ["O", 0.7456, 0.0921, 0.946], ["O", 0.5861, 0.4273, 0.5314], ["O", 0.6192, 0.6782, 0.4854], ["Si", 0.6865, 0.4121, 0.8632], ["N", 0.0252, 0.3912, 0.684], ["O", 0.2378, 0.4117, 0.8198], ["O", 0.6575, 0.2654, 0.1742], ["N", 0.465, 0.0474, 0.6098], ["Hf", 0.7591, 0.8145, 0.4599], ["Hf", 0.995, 0.6726, 0.5525], ["O", 0.7662, 0.443, 0.3833], ["Si", 0.0859, 0.6433, 0.0653], ["O", 0.9875, 0.5042, 0.483], ["N", 0.3331, 0.9137, 0.0244], ["N", 0.954, 0.6887, 0.1371], ["Si", 0.3708, 0.0196, 0.4843], ["Hf", 0.8903, 0.5385, 0.3098], ["O", 0.5895, 0.5966, 0.2257], ["Hf", 0.5166, 0.7005, 0.3358], ["Hf", 0.4234, 0.994, 0.7827], ["Si", 0.0698, 0.3906, 0.535], ["Si", 0.3119, 0.5121, 0.74], ["O", 0.8284, 0.4306, 0.8084], ["Hf", 0.7185, 0.9182, 0.9623], ["N", 0.8098, 0.3088, 0.5797], ["O", 0.6819, 0.1135, 0.4786], ["Si", 0.7472, 0.1647, 0.8192], ["Hf", 0.0015, 0.8134, 0.8076], ["Hf", 0.7904, 0.1561, 0.1496], ["O", 0.6249, 0.5138, 0.7847], ["Hf", 0.2054, 0.5455, 0.3289], ["O", 0.4029, 0.4505, 0.6475], ["O", 0.1927, 0.5858, 0.6916], ["O", 0.9172, 0.2548, 0.0736], ["O", 0.09, 0.9335, 0.1888], ["O", 0.3764, 0.6082, 0.8226], ["N", 0.8043, 0.939, 0.133], ["O", 0.582, 0.8799, 0.0882], ["N", 0.1224, 0.7184, 0.9325], ["O", 0.0867, 0.8016, 0.6519], ["N", 0.8907, 0.2021, 0.7869], ["O", 0.8777, 0.9301, 0.389], ["N", 0.6566, 0.8251, 0.3136], ["O", 0.763, 0.5405, 0.6042], ["O", 0.4059, 0.669, 0.5844], ["Si", 0.6151, 0.0557, 0.5901], ["N", 0.0179, 0.509, 0.0043], ["O", 0.8999, 0.7016, 0.3885], ["Si", 0.9979, 0.1018, 0.7338], ["O", 0.8059, 0.6274, 0.9433], ["O", 0.0062, 0.984, 0.8172], ["O", 0.811, 0.502, 0.154], ["O", 0.2394, 0.0813, 0.4694], ["O", 0.1889, 0.6237, 0.1639], ["O", 0.436, 0.3968, 0.085], ["O", 0.0335, 0.2629, 0.4703], ["O", 0.3118, 0.8529, 0.7576], ["O", 0.4347, 0.7081, 0.0245], ["O", 0.6668, 0.4361, 0.9971], ["O", 0.4574, 0.0323, 0.3718], ["O", 0.9525, 0.0681, 0.6012], ["Hf", 0.2271, 0.2243, 0.8716], ["Hf", 0.5507, 0.5843, 0.6285], ["O", 0.6586, 0.2767, 0.8304], ["N", 0.3597, 0.1732, 0.1733], ["O", 0.3766, 0.1471, 0.8502], ["N", 0.2086, 0.4082, 0.4745], ["Hf", 0.9411, 0.8613, 0.2324], ["O", 0.8479, 0.7541, 0.6099], ["Hf", 0.0597, 0.327, 0.1341], ["Hf", 0.2014, 0.2308, 0.3846], ["Si", 0.7335, 0.4247, 0.5219], ["Hf", 0.7835, 0.6298, 0.7639], ["N", 0.5796, 0.9214, 0.8357], ["O", 0.1274, 0.1655, 0.741], ["O", 0.6704, 0.9127, 0.5983], ["O", 0.383, 0.2408, 0.4279], ["Hf", 0.0751, 0.5075, 0.8195], ["O", 0.2161, 0.3252, 0.0353], ["O", 0.6333, 0.0598, 0.2222], ["Si", 0.3287, 0.3179, 0.1344], ["Si", 0.8816, 0.5776, 0.0528], ["O", 0.119, 0.1874, 0.229]]}, "structure_after_r2scan": {"lattice_angstrom": [[10.963, 0.23, -0.289], [0.23, 11.908, -0.12], [-0.289, -0.12, 10.916]], "sites_fractional": [["Hf", 0.2947, 0.7986, 0.885], ["O", 0.1682, 0.6616, 0.4649], ["O", 0.634, 0.7181, 0.7097], ["Hf", 0.8638, 0.1677, 0.4841], ["O", 0.3735, 0.5378, 0.3743], ["O", 0.1528, 0.115, 0.9824], ["O", 0.8704, 0.146, 0.3076], ["Si", 0.9022, 0.3143, 0.7411], ["O", 0.9741, 0.6084, 0.7753], ["O", 0.2415, 0.4041, 0.2054], ["O", 0.6505, 0.1019, 0.71], ["O", 0.3067, 0.8794, 0.4512], ["O", 0.4168, 0.7968, 0.2236], ["N", 0.7963, 0.8208, 0.8414], ["Si", 0.4363, 0.8327, 0.0868], ["Hf", 0.4102, 0.3944, 0.4651], ["Si", 0.6625, 0.9294, 0.2198], ["O", 0.5036, 0.3583, 0.3071], ["Hf", 0.2792, 0.7702, 0.5734], ["Hf", 0.5786, 0.4332, 0.1603], ["O", 0.0377, 0.4504, 0.2852], ["Hf", 0.4882, 0.189, 0.2628], ["Hf", 0.2425, 0.0505, 0.1271], ["Si", 0.6726, 0.847, 0.7384], ["O", 0.7276, 0.0946, 0.9475], ["O", 0.5874, 0.4204, 0.5418], ["O", 0.6593, 0.6594, 0.4695], ["Si", 0.6933, 0.4126, 0.8738], ["N", 0.0555, 0.3533, 0.7325], ["O", 0.2853, 0.4901, 0.8585], ["O", 0.6426, 0.2588, 0.1713], ["N", 0.4734, 0.0223, 0.5573], ["Hf", 0.7855, 0.792, 0.464], ["Hf", 0.0238, 0.6416, 0.5803], ["O", 0.7659, 0.401, 0.3968], ["Si", 0.0964, 0.6702, 0.0673], ["O", 0.9923, 0.4758, 0.5237], ["N", 0.3316, 0.9266, 0.0218], ["N", 0.9618, 0.729, 0.1232], ["Si", 0.3507, 0.0072, 0.4483], ["Hf", 0.8829, 0.5107, 0.3508], ["O", 0.5737, 0.5855, 0.2328], ["Hf", 0.5212, 0.7056, 0.3416], ["Hf", 0.4286, 0.0149, 0.7418], ["Si", 0.0855, 0.3711, 0.5708], ["Si", 0.3083, 0.5474, 0.7301], ["O", 0.8415, 0.4138, 0.8336], ["Hf", 0.7091, 0.9255, 0.9649], ["N", 0.8166, 0.3036, 0.6071], ["O", 0.6913, 0.1061, 0.4744], ["Si", 0.7309, 0.1661, 0.8198], ["Hf", 0.9908, 0.8011, 0.8027], ["Hf", 0.7833, 0.1568, 0.1484], ["O", 0.6323, 0.5159, 0.7922], ["Hf", 0.2037, 0.5458, 0.3173], ["O", 0.4058, 0.4919, 0.6389], ["O", 0.1658, 0.5468, 0.6776], ["O", 0.9041, 0.2669, 0.0954], ["O", 0.103, 0.9651, 0.1886], ["O", 0.3453, 0.6785, 0.7412], ["N", 0.7959, 0.9558, 0.1425], ["O", 0.5826, 0.878, 0.0903], ["N", 0.1318, 0.7332, 0.9336], ["O", 0.1115, 0.7771, 0.6681], ["N", 0.8849, 0.1816, 0.8001], ["O", 0.9099, 0.8784, 0.3859], ["N", 0.6529, 0.8363, 0.33], ["O", 0.7669, 0.5294, 0.6134], ["O", 0.4406, 0.6986, 0.5214], ["Si", 0.6259, 0.039, 0.5742], ["N", 0.0288, 0.5353, 0.0297], ["O", 0.9096, 0.6607, 0.4209], ["Si", 0.979, 0.0752, 0.7357], ["O", 0.7957, 0.6216, 0.9604], ["O", 0.9898, 0.9638, 0.8175], ["O", 0.8261, 0.5442, 0.1831], ["O", 0.2347, 0.0801, 0.5001], ["O", 0.1971, 0.6503, 0.1803], ["O", 0.4257, 0.4156, 0.0607], ["O", 0.035, 0.2539, 0.498], ["O", 0.3127, 0.8934, 0.7255], ["O", 0.4299, 0.7302, 0.985], ["O", 0.6791, 0.4314, 0.0146], ["O", 0.3642, 0.0447, 0.3044], ["O", 0.9226, 0.05, 0.5977], ["Hf", 0.2001, 0.2064, 0.8537], ["Hf", 0.5635, 0.5896, 0.6097], ["O", 0.6571, 0.2856, 0.8326], ["N", 0.3592, 0.2043, 0.1261], ["O", 0.3628, 0.1555, 0.8131], ["N", 0.2199, 0.3762, 0.4987], ["Hf", 0.9582, 0.884, 0.2174], ["O", 0.8777, 0.7458, 0.6377], ["Hf", 0.0566, 0.3402, 0.1399], ["Hf", 0.1993, 0.2171, 0.4075], ["Si", 0.7369, 0.4102, 0.5421], ["Hf", 0.7882, 0.6226, 0.7821], ["N", 0.572, 0.9221, 0.8226], ["O", 0.113, 0.1219, 0.7266], ["O", 0.6943, 0.9077, 0.6025], ["O", 0.3859, 0.2317, 0.4177], ["Hf", 0.1017, 0.4937, 0.8559], ["O", 0.1867, 0.3404, 0.9922], ["O", 0.6114, 0.0581, 0.2312], ["Si", 0.3167, 0.3395, 0.0961], ["Si", 0.8913, 0.6055, 0.075], ["O", 0.1288, 0.2097, 0.2345]]}, "run_times": ["r²SCAN and HSE06 on the channel's crystal in our DFT code (4 atoms): 11 s on 16 vCPUs (Intel Xeon).", "melt, quench and vibrations of the glass with PET-MAD, 6 runs (107 atoms): 1,753 to 2,466 s each on 4 vCPUs (AMD EPYC).", "r²SCAN relaxation of the glass in our DFT code, 6 runs (107 atoms): 233 to 1,098 s each on 16 vCPUs (Intel Xeon).", "levels of the glass in our DFT code, once with HSE06 and twice with dielectric-dependent PBE0, 6 runs (107 atoms): 593 to 858 s each on 16 vCPUs (Intel Xeon).", "melt and quench of the insulator on the channel with PET-MAD, 10 runs (289 atoms): 1,065 to 2,572 s each on 16 vCPUs (AMD EPYC).", "r²SCAN relaxation of the stack in our DFT code, 10 runs (379 atoms): 471 to 1,973 s each on 16 vCPUs (AMD EPYC, Intel Xeon)."]}